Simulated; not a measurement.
{"formula": "NaNd(SO4)2", "space_group": "P-1", "property": "refractive index and optical absorption", "method": {"name": "r²SCAN by independent particles, moved to HSE06's gap, without excitons, local fields, phonons or spin–orbit coupling", "program": "our DFT code"}, "notes": ["The 4f electrons of Nd are held in the core, so every transition from or to them is missing, and the real crystal can absorb light below these onsets.", "The onsets share the error of HSE06's gap. In our tests on 19 crystals other than halides to which it gave over 6 eV, HSE06 missed the measured gap, mostly an edge of absorption, by 0.65 eV on average, and was usually too narrow.", "Coordinates of k are in the reciprocal axes of the conventional cell.", "The remaining notes are on the crystal's structure and ground state.", "Nd is calculated as trivalent, with its 4f electrons held in the core, so their moment and levels are left out. Its PAW file is pslibrary's, regenerated with an added f projector that was set by agreement with VASP.", "The gap in r²SCAN is usually too narrow, but the 4f levels that are left out, above all Pr's and Tb's, can really lie inside a wide gap, and make the real one narrower still."], "values": {"refractive_index_at_long_wavelengths": 1.65, "electronic_permittivity": 2.72, "refractive_index_at_589_nm": 1.66, "refractive_index_at_589_nm_by_polarisation": {"at 17° from c": 1.64, "at 8° from b": 1.65, "at 12° from a": 1.69}, "birefringence_at_long_wavelengths": 0.042, "birefringence_at_589_nm": 0.044, "abbe_number": 73, "onset_of_direct_absorption_at_1_per_μm_eV": 7.7, "onset_above_band_gap_eV": 0.17, "onset_of_direct_absorption_at_10_per_μm_eV": 8.21, "direct_absorption_at_589_nm_per_μm": 0, "efficiency_of_an_ideal_solar_cell_0.5_μm_thick_by_direct_absorption_percent": 0.0}, "structure": {"cell": {"a": 6.313, "b": 6.952, "c": 7.123, "alpha": 99.05, "beta": 96.35, "gamma": 90.7}, "sites": [["Na", "2i", 0.0595, 0.193, 0.2876], ["Nd", "2i", 0.3618, 0.6947, 0.2048], ["S", "2i", 0.1323, 0.3177, 0.7856], ["S", "2i", 0.4361, 0.7873, 0.7144], ["O", "2i", 0.0023, 0.1608, 0.8406], ["O", "2i", 0.0175, 0.5268, 0.2494], ["O", "2i", 0.247, 0.2458, 0.621], ["O", "2i", 0.2856, 0.7927, 0.5404], ["O", "2i", 0.3026, 0.393, 0.9445], ["O", "2i", 0.3115, 0.794, 0.879], ["O", "2i", 0.4108, 0.0446, 0.2535], ["O", "2i", 0.4399, 0.391, 0.3126]], "relaxed_in": "r²SCAN", "starting_structure": "a measured one from the Crystallography Open Database"}, "ground_state": {"method": "r²SCAN", "program": "our DFT code", "energy_above_hull_meV_per_atom": 0, "magnetic_order_without_4f_moments": "none"}, "notes_on_the_results": {"notes": ["Every transition is moved up by 1.22 eV, which makes the least direct gap 7.65 eV, as in HSE06. The band gap in HSE06 is 7.52 eV, and without phonons nothing is absorbed between the two.", "The transition across r²SCAN's least direct gap, at a point near k = (0.05, −0.5, 0.37), is weak: its Kane energy 2|p|²/m is 0.16 eV, as a mean over polarisations. The first transition at that point whose mean Kane energy is 1 eV or more lies 0.87 eV higher.", "Some polarisation reaches 1 per μm at 7.66 eV, and at 7.99 eV all of them do, a spread of 0.33 eV. The first polarisation lies at 27° from b and the last at 16° from a, 83° apart.", "Up to 15 eV, the mean ε₂, smoothed, has peaks of 2.7 at 8.9 eV, 4.1 at 12.0 eV and 3.1 at 14.7 eV."], "on_the_method": {"known_error": "We have no test with 4f electrons held in the core, and in our tests on 54 other crystals with direct gaps over 1.2 eV, it missed the refractive index measured below the gap by 3% on average."}}, "run_times": {"this_property": ["Our DFT code, HSE06 single point with band energies (24 atoms, 3×3×3 k-mesh, bands at 8 k-points): 3.0 min on 16 vCPUs (AMD EPYC).", "Our DFT code, r²SCAN single point with independent-particle optics, 2 runs (24 atoms, 60 k-points): 13 s (1 k-point for the optics, 58 empty bands) and 3.6 min (83 empty bands) on 16 vCPUs (AMD EPYC).", "Together these used 1.8 vCPU-hours."]}}